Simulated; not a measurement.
{"material": "amorphous SiO₂/largely crystalline HfO₂ with an oxide layer of 75% Mg and 25% Ta", "family": "dipole layers between amorphous silica and largely crystalline hafnia", "design": {"dopant": "Mg", "codopant": "Ta", "share": 25}, "added_cations_1e14_per_cm2": {"Mg": 5.44, "Ta": 1.81}, "method": "Learned potentials made this structure. NEP89 quenched the two films, and PET-MAD relaxed them, and then, with every mass set to 25 u, melted the middle of the stack at 5000 K, held it at 3200 K for 4.5 ps, cooled it to 1400 K in 9 ps and then to 100 K, and relaxed it. r²SCAN at 500 eV (PAW, Γ point, dipole correction) then relaxed it for up to 12 steps, towards 0.12 eV/Å. Atoms tagged 0 stayed where the potentials put them, and those tagged 2 moved as one body. The undoped stacks' and crystalline oxides' values were calculated beforehand in the DFT code, with the same PAW files. A threshold shift is the vacuum step of a blank, which is the same stack with a layer of HfO₂, less this stack's.", "check_against_measurements": "This method missed its check: for six elements, differences between mean shifts were 0.32 V off, where 0.25 was allowed and predicting no change gives 0.44. That supports a large change's direction, and not its size. The other quantities are unchecked.", "limits": "There is no silicon channel, gate metal or fixed charge, and the layer was put at the interface by hand. The potentials have no explicit long-range electrostatics. PET-MAD's energies favour large dipoles more than r²SCAN's do, so it probably exaggerates differences between layers. The slab's free faces can set its gap. The melt's height is fixed by an assumed volume for each oxide, which the added thickness mostly repeats.", "note": "This is one small glass. Its step scatters from glass to glass by 0.6 to 1.2 V, depending on the layer, so only the mean of many is a prediction. A state's shares are as the DFT code divides it among the atoms, and another division would give other shares.", "zero_of_the_shifts": "The blank only adds HfO₂ to HfO₂, which should shift nothing, yet its vacuum step lies 0.26 ± 0.05 V from that of the stack with no layer, for an unknown cause. So the zero of these shifts is unsure by about that much, and those from the blank were mostly more negative than the measured ones.", "threshold_shift_of_all_cells_V": {"mean": -0.267, "standard_error": 0.081, "cells": 128, "mean_from_the_stack_with_no_layer": -0.003}, "r2SCAN": {"vacuum_step_hafnia_less_silica_eV": -2.074, "slab_gap_eV": 3.646, "highest_filled_state_shares": {"O": 0.94, "Si": 0.04, "Hf": 0.0, "Mg": 0.02, "Ta": 0.0}, "lowest_empty_state_shares": {"O": 0.36, "Si": 0.01, "Hf": 0.13, "Mg": 0.02, "Ta": 0.48}, "threshold_shift_V": 0.394, "largest_force_left_eV_per_angstrom": 0.086, "dopants": {"Mg": {"effective_coordination_number": 3.89, "oxygen_bond_angstrom": 2.004, "share_of_its_oxygens_on_Si": 0.54, "share_of_its_oxygens_on_Hf": 0.5}, "Ta": {"effective_coordination_number": 4.81, "oxygen_bond_angstrom": 1.945, "share_of_its_oxygens_on_Si": 0.45, "share_of_its_oxygens_on_Hf": 0.45}}, "Si_O_Si_bridges": 38, "oxygens_on_one_Si": 19, "O_O_bonds": 0}, "structure_from_the_learned_potentials": {"cell_angstrom": [10.5, 10.5, 29.0], "elements": "O O Si O O Si O Si Si O O O Si O O O O O O O O O O Si O O O O O Si Si O Si Si O O O O Si O O O O Si Si O Si Si Si O O Si Si O Si O O O Si O O O Si O Si O O Si O O O Si O O Hf O O O Hf O Hf O O O O O O Hf O O Hf O O O O O Hf O Hf O Hf O Hf O Hf Hf O Hf Hf Hf O Hf O O Hf O O Hf O Hf O Hf O O O O O O O O Hf Hf O Hf O O O O Hf O Hf O O O Mg O O Mg O Mg Mg Mg O O O O Ta O O O Mg O Ta", "tags": "1011100100000111101111000110011001011110001000101000001011010010000110101212212112111221121111211222112222122221212121221122122111121112222112121111111111111111111", "positions_angstrom": [[0.403, 2.576, 17.896], [4.267, 9.809, 9.048], [2.623, 2.536, 16.062], [9.053, 8.623, 13.558], [3.052, 1.345, 10.063], [1.011, 0.326, 7.001], [6.202, 9.382, 7.128], [7.983, 4.832, 15.333], [4.406, 6.244, 7.469], [1.91, 1.123, 5.899], [3.037, 5.492, 7.86], [6.726, 3.792, 5.44], [10.164, 8.204, 6.888], [1.072, 6.402, 10.283], [8.864, 3.723, 14.425], [0.716, 9.742, 17.651], [2.424, 1.357, 12.729], [7.624, 4.59, 7.858], [2.261, 9.519, 10.899], [3.703, 9.682, 14.208], [4.635, 2.582, 11.789], [2.125, 1.007, 15.868], [8.337, 10.475, 8.118], [10.288, 6.881, 9.429], [7.386, 8.302, 9.167], [1.952, 3.99, 9.636], [8.565, 9.882, 11.206], [5.408, 3.419, 7.722], [9.9, 5.67, 8.424], [4.41, 8.183, 14.362], [7.941, 9.373, 12.699], [10.489, 1.35, 7.706], [3.357, 1.663, 6.426], [1.695, 5.017, 10.892], [8.288, 2.269, 6.786], [3.177, 5.433, 11.491], [4.36, 7.296, 13.019], [5.489, 4.865, 12.586], [8.044, 8.356, 10.599], [9.252, 4.658, 5.936], [2.946, 2.609, 7.707], [0.332, 9.541, 6.275], [3.527, 7.589, 15.631], [2.288, 4.052, 8.035], [7.985, 3.82, 6.468], [8.599, 2.178, 9.422], [3.266, 1.848, 11.53], [4.647, 9.438, 7.507], [2.786, 10.256, 9.598], [0.233, 6.815, 6.253], [1.908, 10.267, 8.225], [6.268, 4.406, 8.711], [8.918, 1.454, 8.024], [4.84, 5.424, 6.104], [4.085, 5.69, 12.79], [10.433, 8.205, 8.502], [8.118, 6.377, 14.914], [6.343, 3.918, 10.24], [7.622, 9.087, 7.781], [9.198, 7.242, 10.595], [4.16, 0.255, 6.654], [5.475, 5.844, 8.678], [5.698, 2.929, 15.904], [4.175, 7.852, 7.26], [10.364, 5.351, 6.891], [8.543, 8.26, 6.728], [1.026, 4.237, 7.034], [5.988, 3.539, 11.772], [7.06, 8.22, 11.914], [4.233, 2.712, 5.51], [7.204, 2.669, 12.396], [5.255, 3.833, 6.125], [8.054, 7.443, 19.037], [6.731, 0.758, 23.5], [4.262, 4.368, 18.312], [6.734, 4.258, 23.51], [1.479, 0.756, 23.5], [0.399, 5.978, 14.482], [2.775, 9.498, 23.131], [6.432, 4.257, 15.309], [4.414, 7.686, 18.148], [9.501, 2.506, 21.741], [2.938, 0.831, 19.618], [2.962, 2.861, 17.638], [6.468, 1.653, 15.271], [9.172, 7.758, 23.552], [6.779, 6.004, 21.548], [2.141, 5.867, 15.646], [2.844, 4.325, 19.721], [6.776, 9.508, 21.543], [1.613, 6.002, 19.452], [0.377, 0.761, 19.788], [3.265, 9.357, 17.668], [5.52, 7.835, 19.886], [6.78, 2.514, 21.546], [1.024, 7.6, 16.315], [9.515, 4.083, 18.406], [1.527, 6.002, 21.548], [2.778, 2.502, 23.134], [6.731, 7.759, 23.501], [6.911, 9.314, 19.331], [2.851, 5.798, 17.586], [8.027, 9.504, 23.126], [4.247, 9.5, 21.741], [0.113, 0.756, 22.026], [8.028, 2.504, 23.13], [4.148, 2.77, 15.422], [8.028, 6.005, 23.133], [2.776, 6.0, 23.136], [0.113, 7.755, 22.027], [3.921, 7.752, 23.558], [9.823, 0.847, 17.765], [3.926, 4.25, 23.56], [6.062, 8.792, 17.558], [5.362, 7.752, 22.03], [2.874, 7.668, 19.511], [4.25, 6.002, 21.747], [6.794, 2.597, 19.419], [1.479, 7.752, 23.503], [0.116, 4.255, 22.031], [0.38, 4.206, 19.959], [1.949, 9.656, 19.426], [9.172, 0.752, 23.552], [9.499, 9.506, 21.735], [5.908, 8.588, 14.784], [3.92, 0.747, 23.554], [1.53, 2.512, 21.547], [1.645, 3.739, 15.488], [5.465, 4.132, 19.902], [9.221, 1.115, 15.747], [2.13, 9.467, 16.039], [5.367, 4.254, 22.034], [7.987, 4.319, 19.594], [1.788, 2.448, 19.45], [8.414, 2.14, 18.368], [4.252, 2.504, 21.747], [1.526, 9.503, 21.544], [9.175, 4.253, 23.554], [5.361, 0.752, 22.028], [0.412, 7.902, 19.867], [9.743, 7.939, 18.212], [1.483, 4.255, 23.509], [6.12, 0.696, 19.732], [9.5, 6.005, 21.744], [5.594, 0.047, 14.551], [9.036, 8.309, 16.288], [0.858, 4.269, 12.011], [8.582, 1.606, 11.181], [1.006, 8.986, 14.258], [6.84, 5.958, 19.551], [2.064, 9.918, 12.771], [7.119, 7.802, 16.073], [8.536, 4.652, 16.81], [5.723, 2.992, 17.548], [5.469, 5.962, 17.897], [9.573, 1.491, 12.932], [10.118, 7.7, 14.831], [3.315, 5.317, 14.166], [8.713, 9.85, 18.58], [7.281, 0.111, 13.483], [0.354, 4.042, 13.804], [0.004, 5.966, 18.162], [8.367, 1.796, 14.232]]}, "structure_after_r2SCAN": {"cell_angstrom": [10.5, 10.5, 29.0], "elements": "O O Si O O Si O Si Si O O O Si O O O O O O O O O O Si O O O O O Si Si O Si Si O O O O Si O O O O Si Si O Si Si Si O O Si Si O Si O O O Si O O O Si O Si O O Si O O O Si O O Hf O O O Hf O Hf O O O O O O Hf O O Hf O O O O O Hf O Hf O Hf O Hf O Hf Hf O Hf Hf Hf O Hf O O Hf O O Hf O Hf O Hf O O O O O O O O Hf Hf O Hf O O O O Hf O Hf O O O Mg O O Mg O Mg Mg Mg O O O O Ta O O O Mg O Ta", "tags": "1011100100000111101111000110011001011110001000101000001011010010000110101212212112111221121111211222112222122221212121221122122111121112222112121111111111111111111", "positions_angstrom": [[0.49, 2.632, 17.752], [4.267, 9.809, 9.048], [2.698, 2.598, 15.935], [9.109, 8.676, 13.483], [3.084, 1.349, 10.048], [1.011, 0.326, 7.001], [6.202, 9.382, 7.128], [8.056, 4.869, 15.187], [4.406, 6.244, 7.469], [1.91, 1.123, 5.899], [3.037, 5.492, 7.86], [6.726, 3.792, 5.44], [10.164, 8.204, 6.888], [1.092, 6.422, 10.259], [8.936, 3.751, 14.299], [0.792, 9.8, 17.509], [2.406, 1.449, 12.698], [7.624, 4.59, 7.858], [2.247, 9.536, 10.878], [3.765, 9.751, 14.109], [4.609, 2.668, 11.755], [2.194, 1.074, 15.748], [8.337, 10.475, 8.118], [10.288, 6.881, 9.429], [7.386, 8.302, 9.167], [1.974, 3.99, 9.631], [8.572, 9.861, 11.152], [5.408, 3.419, 7.722], [9.9, 5.67, 8.424], [4.461, 8.243, 14.237], [7.958, 9.383, 12.652], [10.489, 1.35, 7.706], [3.357, 1.663, 6.426], [1.755, 5.055, 10.854], [8.288, 2.269, 6.786], [3.249, 5.497, 11.386], [4.398, 7.365, 12.896], [5.548, 4.932, 12.519], [8.05, 8.331, 10.588], [9.252, 4.658, 5.936], [2.946, 2.609, 7.707], [0.332, 9.541, 6.275], [3.576, 7.653, 15.503], [2.288, 4.052, 8.035], [7.985, 3.82, 6.468], [8.599, 2.178, 9.422], [3.236, 1.942, 11.49], [4.647, 9.438, 7.507], [2.791, 10.265, 9.589], [0.233, 6.815, 6.253], [1.908, 10.267, 8.225], [6.268, 4.406, 8.711], [8.918, 1.454, 8.024], [4.84, 5.424, 6.104], [4.145, 5.756, 12.69], [10.433, 8.205, 8.502], [8.196, 6.413, 14.769], [6.379, 3.906, 10.224], [7.622, 9.087, 7.781], [9.193, 7.209, 10.593], [4.16, 0.255, 6.654], [5.475, 5.844, 8.678], [5.766, 2.994, 15.764], [4.175, 7.852, 7.26], [10.364, 5.351, 6.891], [8.543, 8.26, 6.728], [1.026, 4.237, 7.034], [5.995, 3.568, 11.751], [7.073, 8.211, 11.907], [4.233, 2.712, 5.51], [7.181, 2.67, 12.393], [5.255, 3.833, 6.125], [8.125, 7.503, 18.883], [6.835, 0.822, 23.342], [4.35, 4.442, 18.166], [6.838, 4.322, 23.352], [1.584, 0.82, 23.342], [0.463, 6.016, 14.375], [2.88, 9.563, 22.973], [6.5, 4.312, 15.16], [4.5, 7.764, 18.004], [9.605, 2.57, 21.583], [3.023, 0.893, 19.468], [3.055, 2.92, 17.508], [6.529, 1.693, 15.188], [9.277, 7.822, 23.394], [6.883, 6.069, 21.39], [2.202, 5.931, 15.532], [2.943, 4.396, 19.585], [6.88, 9.572, 21.385], [1.704, 6.063, 19.294], [0.471, 0.827, 19.642], [3.344, 9.425, 17.524], [5.607, 7.909, 19.731], [6.884, 2.579, 21.388], [1.08, 7.653, 16.204], [9.597, 4.136, 18.261], [1.632, 6.066, 21.39], [2.882, 2.566, 22.976], [6.836, 7.823, 23.344], [6.996, 9.392, 19.175], [2.928, 5.865, 17.455], [8.132, 9.569, 22.969], [4.352, 9.565, 21.583], [0.218, 0.82, 21.869], [8.132, 2.568, 22.973], [4.216, 2.85, 15.29], [8.132, 6.069, 22.975], [2.881, 6.064, 22.978], [0.217, 7.819, 21.869], [4.025, 7.816, 23.4], [9.909, 0.908, 17.632], [4.03, 4.315, 23.402], [6.134, 8.885, 17.41], [5.466, 7.817, 21.872], [2.966, 7.73, 19.367], [4.354, 6.067, 21.59], [6.878, 2.667, 19.262], [1.584, 7.816, 23.345], [0.221, 4.32, 21.873], [0.474, 4.267, 19.8], [2.037, 9.72, 19.275], [9.277, 0.817, 23.394], [9.604, 9.57, 21.577], [5.964, 8.618, 14.67], [4.025, 0.811, 23.396], [1.634, 2.576, 21.389], [1.712, 3.8, 15.392], [5.555, 4.209, 19.744], [9.274, 1.159, 15.639], [2.197, 9.532, 15.907], [5.471, 4.319, 21.876], [8.076, 4.385, 19.449], [1.883, 2.515, 19.299], [8.505, 2.194, 18.247], [4.357, 2.569, 21.589], [1.63, 9.567, 21.386], [9.28, 4.317, 23.396], [5.466, 0.817, 21.87], [0.507, 7.963, 19.715], [9.82, 8.0, 18.082], [1.588, 4.319, 23.351], [6.205, 0.767, 19.587], [9.605, 6.069, 21.586], [5.643, 0.088, 14.495], [9.082, 8.339, 16.175], [0.972, 4.294, 11.996], [8.548, 1.578, 11.144], [1.057, 9.039, 14.168], [6.921, 6.021, 19.389], [2.048, 10.01, 12.71], [7.177, 7.818, 15.952], [8.603, 4.698, 16.668], [5.803, 3.069, 17.405], [5.553, 6.039, 17.728], [9.602, 1.467, 12.833], [10.174, 7.729, 14.73], [3.384, 5.378, 14.069], [8.808, 9.909, 18.46], [7.306, 0.14, 13.405], [0.43, 4.066, 13.758], [0.083, 6.02, 18.016], [8.407, 1.826, 14.125]]}, "run_times": ["melt and quench of 2 cells with the learned potential PET-MAD, 64 runs (163 atoms): 2,509 to 5,820 s each on 4 vCPUs (AMD EPYC, Intel Xeon).", "r²SCAN relaxation, 128 runs (163 atoms): 96 to 949 s each on 16 vCPUs (AMD EPYC, Intel Xeon).", "HSE06 single point, 4 runs (163 atoms): 372 to 1,101 s each on 16 vCPUs (AMD EPYC, Intel Xeon)."]}